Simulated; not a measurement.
{"formula": "CdInPuCl6", "space_group": "P-31c", "property": "orbital make-up of the electronic states", "method": {"name": "r²SCAN+U (U = 1 eV on Pu), with Löwdin's projections of the states", "program": "dft", "known_error": "We haven't tested it with a U on an f shell, and without a U another choice of orbitals often changes a share by 10 to 60% of itself, and typically moves a centre by 0.1 eV, or by 0.3 for an early metal's d and 0.7 for a metal's p."}, "notes": ["The DFT code projects the states on free atoms' orbitals, made orthogonal by Löwdin's method, and our own script averages over energy, so counts and shares are approximate.", "A shell's centre is the mean energy of the middle 80% of its filled states, over all its element's atoms, and its marks are the means around their 10% and 90% points. Its count includes its share of the bonds, so a formally empty shell has one too.", "In our tests against measurement (in arXiv:1505.05245 and arXiv:2007.11150), r²SCAN put the d states of Zn and Cd 1.6 to 3.2 eV too high.", "Energies are from the valence-band top, and states are counted down to −12 eV, or −17 for Cd 4d, In 5s, In 5p, Pu 6d and Cl 3p. A shell may have gaps between its marks, so its centre is a mean and needn't be a level. Weight in a distant band can pull a mark far out, and the centre too.", "The U lowers the filled states of the shell that it acts on and raises the empty ones, so these figures depend on its size.", "In reality the 5f states of Pu are much changed by spin–orbit coupling and by correlation, which are left out, so their figures are only a rough guide.", "The shares of the highest filled and the lowest empty state are means over any states that are degenerate with them. Those within 0.3 eV can differ, since a flatter band nearby can outweigh that state.", "The rest of the states lies in shells that aren't named, such as most elements' outer s, or in no orbital, as between the atoms. Most metals' empty p shells aren't projected on, so their neighbours' counts and shares take in part of that weight.", "The d shell of Pu is wide enough to take in part of the neighbours' states, so its weight in the filled states can be too high.", "These states are calculated without spin–orbit coupling, which would split In 5p.", "The remaining notes are on the crystal's structure and ground state.", "With spin–orbit coupling a gap in r²SCAN+U is usually too narrow, so it needn't be nearer the real one than the gap without.", "r²SCAN+U can choose the wrong magnetic order, or give one to a crystal that really has none."], "caution": "The crystal's structure or ground state is in some doubt; see the notes after the results.", "structure": {"cell": {"a": 7.016, "c": 13.581}, "sites": [["Cd", "2c", "1/3", "2/3", 0.25], ["In", "2b", 0, 0, 0], ["Pu", "2d", "2/3", "1/3", 0.25], ["Cl", "12i", 0.0106, 0.3726, 0.1385]], "relaxed_in": "r²SCAN+U (U = 1 eV on Pu)", "starting_structure": "a calculated one from the Alexandria database"}, "values": {"filled_shells": {"Cd 4d": {"electrons_per_atom": 10.0, "centre_eV": -7.86, "lower_mark_eV": -8.0, "upper_mark_eV": -7.5}, "In 5s": {"electrons_per_atom": 1.9, "centre_eV": -1.93, "lower_mark_eV": -4.4, "upper_mark_eV": -0.4}, "In 5p": {"electrons_per_atom": 0.6, "centre_eV": null, "lower_mark_eV": null, "upper_mark_eV": -2.2}, "Pu 6d": {"electrons_per_atom": 1.7, "centre_eV": null, "lower_mark_eV": null, "upper_mark_eV": -2.3}, "Pu 5f": {"electrons_per_atom": 5.2, "centre_eV": -0.58, "lower_mark_eV": -2.2, "upper_mark_eV": 0.0}, "Cl 3p": {"electrons_per_atom": 5.5, "centre_eV": -2.74, "lower_mark_eV": -4.0, "upper_mark_eV": -1.8}}, "shares_within_0.3_eV_of_the_valence_band_top_percent": {"Pu 5f": 86, "Cl 3p": 9, "In 5s": 3, "the rest": 1}, "shares_within_0.3_eV_of_the_conduction_band_bottom_percent": {"Pu 5f": 92, "Cl 3p": 6, "the rest": 1}, "shares_of_the_highest_filled_state_percent": {"Pu 5f": 59, "Cl 3p": 23, "In 5s": 16, "Pu 6d": 1, "the rest": 1}, "shares_of_the_lowest_empty_state_percent": {"Pu 5f": 94, "Cl 3p": 4, "Pu 6d": 1, "the rest": 2}, "other_spins_edge_below_the_valence_band_top_eV": 0.29, "other_spins_edge_above_the_conduction_band_bottom_eV": 1.25, "top_and_bottom_have_opposite_spins": false}, "ground_state": {"method": "r²SCAN+U", "program": "dft", "energy_above_hull_meV_per_atom": 38, "magnetic_order": "ferromagnetic", "kind_of_order_is_decided_in_this_method": false}, "notes_on_the_results": {"notes": ["Part of In 5p lies far down, among the s bands, which pull its lower mark down to −14.9 eV, and can pull its centre too, which comes out at −5.19 eV, so neither is given as a value.", "Part of Pu 6d lies far down, among the s bands, which pull its lower mark down to −15.0 eV, and can pull its centre too, which comes out at −5.98 eV, so neither is given as a value.", "The remaining notes are on the crystal's structure and ground state.", "The ground state's moments on plutonium are the spins alone, without the orbital moments that spin–orbit coupling brings. The real moments on plutonium, and their order, may be quite different, or they may vanish.", "The magnetic order is undecided, since the lowest states are too close to rank with confidence. The spins lie 7.0 Å or more apart and hardly couple, so they would be paramagnetic at all but the lowest temperatures.", "An order of the f orbitals strains the crystal by up to 0.3% and shifts atoms by up to 0.02 Å, which is averaged out in the structure that is given.", "The electrons with a U may settle in several states, and this is the lowest that a search found in this cell."]}, "run_times": {"this_property": ["r²SCAN+U single point with density of states (18 atoms, 48 k-points, 324-point k-mesh for the density of states, spin-polarised): 3.2 min on 16 vCPUs (Intel Xeon)."]}}